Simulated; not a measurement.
{"formula": "SrY3Ru", "space_group": "Pmma", "property": "electric field gradients and quadrupole couplings", "method": {"name": "r²SCAN", "program": "dft", "known_error": "In our tests on 74 crystals, none a known magnet or with a U, 83 quadrupole couplings lay typically 10% from the measured ones, but small ones can be far off, and in four salts with nearly degenerate d orbitals Fe's Mössbauer splittings were mostly 1.6 to 3 times too large."}, "notes": ["The gradients are for atoms at rest. Vzz is the tensor's principal value of largest size. A coupling is the size of eQVzz/h, for the isotope's tabulated quadrupole moment Q (Stone, IAEA, INDC(NDS)-0833, 2021). A site's number counts its element's sites in the structure's order.", "The gradients are those of the magnetic state, whose order, uneven filling of the orbitals or slight distortion can give a site a gradient or an asymmetry that the structure's symmetry forbids. Where it makes a site's atoms differ, the largest is given. An NQR line leaves out the hyperfine field of that order, which would split it.", "The remaining notes are on the crystal's structure and ground state.", "r²SCAN can give a metal moments that are too large, or that the real one lacks, and can choose the wrong order."], "caution": "Some of these results are doubtful; see the notes after them.", "values": {"sites": {"Sr": {"Vzz_1e21_V_per_m2": 1.62, "asymmetry": 0.81, "isotope": "87Sr", "quadrupole_coupling_size_MHz": 11.9, "highest_NQR_line_MHz": 1.88}, "Y1": {"Vzz_1e21_V_per_m2": 4.3, "asymmetry": 0.12}, "Y2": {"Vzz_1e21_V_per_m2": -5.15, "asymmetry": 0.52}, "Ru": {"Vzz_1e21_V_per_m2": -10.2, "asymmetry": 0.21, "Vzz_axis": "at 58° to its shortest bond (to Y)", "isotope": "101Ru", "quadrupole_coupling_size_MHz": 113, "highest_NQR_line_MHz": 33.6}}}, "structure": {"cell": {"a": 6.254, "b": 7.864, "c": 6.656}, "sites": [["Sr", "2e", 0.25, 0, 0.3151], ["Y", "2f", 0.25, 0.5, 0.3404], ["Y", "4k", 0.25, 0.2577, 0.8276], ["Ru", "2b", 0, 0.5, 0]], "relaxed_in": "r²SCAN", "starting_structure": "a calculated one from the Alexandria database"}, "ground_state": {"method": "r²SCAN", "program": "dft", "energy_above_hull_meV_per_atom": 47, "magnetic_order": "ferromagnetic", "kind_of_order_is_decided_in_this_method": false}, "notes_on_the_results": {"notes": ["By Löwdin's projections, Ru's d orbitals hold 7.59 electrons, and dxy + dx²−y² − (dxz + dyz)/2 − dz² is +0.08, with z along the axis of Vzz. These counts move charge from anions to cations, so they compare only between sites with like neighbours, and to about 0.03 electron. A positive imbalance makes Vzz more positive, but uneven p orbitals, which aren't counted, often outweigh it.", "At Sr, Y1 and Y2, a coarser mesh of k-points may change the gradient by up to a quarter, or by 0.04 × 10²¹ V/m² where it is small.", "Where the asymmetry is near 1, Vzz's sign and axis say little.", "The remaining notes are on the crystal's structure and ground state.", "The magnetic order is undecided, since a rougher run with opposed spins, which are slight within the atomic spheres, ended near or below parallel spins and wasn't followed up."]}, "run_times": {"this_property": ["r²SCAN single point with electric field gradients, 2 runs (10 atoms, spin-polarised): 91 s (588 k-points) and 3.5 min (1,260 k-points) on 16 vCPUs (Intel Xeon).", "r²SCAN single point (10 atoms, 256 k-points, spin-polarised): 60 s on 16 vCPUs (Intel Xeon).", "Together these used 96 vCPU-minutes."]}}